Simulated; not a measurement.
{"formula": "Rb5GdCr4O16", "space_group": "P2/m", "property": "Mössbauer parameters", "of": {"nucleus": "155Gd"}, "method": {"name": "r²SCAN", "program": "dft", "known_error": "In our tests its isomer shifts missed 17 measured ones by 0.02 mm/s on average, of a range of 0.7."}, "notes": ["The parameters are for atoms at rest. Velocities are for the γ ray of 86.5 keV. The coupling is eQVzz, for the ground level's tabulated quadrupole moment Q of +1270 mb (Stone, IAEA, INDC(NDS)-0833, 2021).", "The isomer shift is against a source in SmPd₃, from the density at the nucleus by a straight line that is fitted to the measured shifts of 17 sites. Thirteen of those sites are in closely related silicides, and none is in an oxide. In our tests on three metals, Vzz was 0.4 to 1.6 times the measured one.", "Spin–orbit coupling is left out, which can move the gradients at and beside Gd. In our tests it moved some heavy elements' by next to nothing, and Bi's in Bi₂Se₃ by over half.", "The gradients are those of the magnetic state, whose order, uneven filling of the orbitals or slight distortion can give a site a gradient or an asymmetry that the structure's symmetry forbids.", "The remaining notes are on the crystal's structure and ground state.", "The gap in r²SCAN is typically 20 to 30% too narrow, by our tests.", "r²SCAN can choose the wrong magnetic order, or give one to a crystal that really has none."], "caution": "The crystal's structure or ground state is in some doubt; see the notes after the results.", "values": {"sites": {"Gd": {"isomer_shift_mm_per_s": 0.57, "quadrupole_coupling_mm_per_s": -9.66, "Vzz_1e21_V_per_m2": -22.0, "asymmetry": 0.18, "Vzz_axis": "at 35° to its shortest bond (to O)"}}}, "structure": {"cell": {"a": 8.018, "b": 5.869, "c": 9.696, "beta": 109.68}, "sites": [["Rb", "1a", 0, 0, 0], ["Rb", "2m", 0.4073, 0, 0.8032], ["Rb", "2n", 0.122, 0.5, 0.7079], ["Gd", "1h", 0.5, 0.5, 0.5], ["Cr", "2m", 0.2095, 0, 0.3989], ["Cr", "2n", 0.2999, 0.5, 0.1035], ["O", "2m", -0.0048, 0, 0.3257], ["O", "2m", 0.2945, 0, 0.272], ["O", "2n", 0.1274, 0.5, 0.1543], ["O", "2n", 0.4824, 0.5, 0.2568], ["O", "4o", 0.2802, 0.2353, 0.5002], ["O", "4o", 0.2981, 0.2762, 0.0034]], "relaxed_in": "r²SCAN", "starting_structure": "a guess, made by putting other elements into another crystal's structure, and relaxing or resizing it with learned potentials"}, "ground_state": {"method": "r²SCAN", "program": "dft", "energy_above_hull_meV_per_atom": 0, "magnetic_order": "ferromagnetic", "kind_of_order_is_decided_in_this_method": false}, "notes_on_the_results": {"notes": ["No hyperfine field is given, since in our tests at Eu and Gd its contact part was 3 to 8 times the whole measured field.", "The remaining notes are on the crystal's structure and ground state.", "The magnetic order is undecided, since the lowest states are too close to rank with confidence."]}, "run_times": {"this_property": ["r²SCAN single point with electric field gradients (26 atoms, 96 k-points, spin-polarised): 83 s on 16 vCPUs (Intel Xeon)."]}}